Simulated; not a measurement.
{"formula": "BiGaO3", "space_group": "R3c", "property": "effective masses", "method": {"name": "r²SCAN without spin–orbit coupling or phonons, as the bare bands' conductivity masses, averaged over each edge's carriers at 300 K", "program": "The DFT code and BoltzTraP2 26.3.1", "known_error": "Without spin–orbit coupling, masses in compounds of Tl, Pb, Bi, Po or At can be far off, and in our tests on two lead chalcogenides were about four times the measured ones or more."}, "notes": ["A carrier's mass is the harmonic mean over directions.", "The distance to the next band is the least at one k-point, among the states within 0.1 eV of the edge.", "Spin–orbit coupling on its heavy atoms can change the masses markedly.", "Coordinates of k are in the reciprocal axes of the conventional cell.", "The remaining notes are on the crystal's structure and ground state.", "With spin–orbit coupling a gap in r²SCAN is usually too narrow, so it needn't be nearer the real one than the gap without."], "caution": "The crystal's structure or ground state is in some doubt; see the notes after the results.", "structure": {"cell": {"a": 5.528, "c": 13.744}, "sites": [["Bi", "6a", 0, 0, 0], ["Ga", "6a", 0, 0, 0.2228], ["O", "18b", 0.1174, 0.3508, 0.2878]], "relaxed_in": "r²SCAN", "starting_structure": "a calculated one from the Materials Project"}, "values": {"electron_mass_mₑ": 0.56, "electron_masses_by_direction_mₑ": {"in the ab plane": 0.61, "along c": 0.48}, "electron_density_of_states_mass_mₑ": 1.2, "effective_density_of_conduction_states_at_300_K_per_cm3": 3.2e+19, "conduction_bottom_at": "zone-boundary point k = (0, 0.5, 1)", "distance_to_the_next_conduction_band_eV": 1.42, "hole_mass_mₑ": 2.1, "hole_masses_by_direction_mₑ": {"in the ab plane": 1.9, "along c": 2.7}, "hole_density_of_states_mass_mₑ": 8.2, "effective_density_of_valence_states_at_300_K_per_cm3": 5.9e+20, "valence_top_at": "near k = (0, 0.25, 1.19)", "distance_to_the_next_valence_band_eV": 0.0}, "ground_state": {"method": "r²SCAN", "program": "dft", "energy_above_hull_meV_per_atom": 51, "magnetic_order": "none"}, "notes_on_the_results": {"notes": ["The remaining notes are on the crystal's structure and ground state.", "Another structure of this formula, a measured one (COD 4002370) in space group Pcca, lies 35 meV per atom below the crystal.", "Without spin–orbit coupling, a wide gap in r²SCAN of an oxide of Bi is typically within about 10% of the measured edge of absorption."]}, "run_times": {"this_property": ["r²SCAN single point with band energies, 2 runs (10 atoms, 4×4×4 k-mesh): 10 s (bands at 1 k-point) and 14 s (bands at 49 k-points) on 4 vCPUs (AMD EPYC).", "r²SCAN single point with band energies, 5 runs (10 atoms, 4×4×4 k-mesh): from 9 s (bands at 277 k-points) to 14 s (bands at 320 k-points) on 16 vCPUs (AMD EPYC), summing to 51 s.", "BoltzTraP2, band interpolation and Boltzmann transport (10 atoms, 3 bands, 811 irreducible k-points): 31 s on 4 vCPUs (Intel Xeon).", "Together these used 17 vCPU-minutes."]}}